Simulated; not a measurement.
{"material": "amorphous SiO₂/largely crystalline HfO₂ with an oxide layer of 75% Ge and 25% Pa", "family": "dipole layers between amorphous silica and largely crystalline hafnia", "design": {"dopant": "Pa", "codopant": "Ge", "share": 75}, "added_cations_1e14_per_cm2": {"Ge": 5.44, "Pa": 1.81}, "method": "Learned potentials made this structure. NEP89 quenched the two films, and PET-MAD relaxed them, and then, with every mass set to 25 u, melted the middle of the stack at 5000 K, held it at 3200 K for 4.5 ps, cooled it to 1400 K in 9 ps and then to 100 K, and relaxed it. r²SCAN at 500 eV (PAW, Γ point, dipole correction) then relaxed it for up to 12 steps, towards 0.12 eV/Å. Atoms tagged 0 stayed where the potentials put them, and those tagged 2 moved as one body. The undoped stacks' and crystalline oxides' values were calculated beforehand in the DFT code, with the same PAW files. A threshold shift is the vacuum step of a blank, which is the same stack with a layer of HfO₂, less this stack's.", "check_against_measurements": "This method missed its check: for six elements, differences between mean shifts were 0.32 V off, where 0.25 was allowed and predicting no change gives 0.44. That supports a large change's direction, and not its size. The other quantities are unchecked. No measured shift was compared for Ge. No measured shift was compared for Pa.", "limits": "There is no silicon channel, gate metal or fixed charge, and the layer was put at the interface by hand. The potentials have no explicit long-range electrostatics. PET-MAD's energies favour large dipoles more than r²SCAN's do, so it probably exaggerates differences between layers. The slab's free faces can set its gap. The melt's height is fixed by an assumed volume for each oxide, which the added thickness mostly repeats.", "note": "This is one small glass. Its step scatters from glass to glass by 0.6 to 1.2 V, depending on the layer, so only the mean of many is a prediction. A state's shares are as the DFT code divides it among the atoms, and another division would give other shares.", "zero_of_the_shifts": "The blank only adds HfO₂ to HfO₂, which should shift nothing, yet its vacuum step lies 0.26 ± 0.05 V from that of the stack with no layer, for an unknown cause. So the zero of these shifts is unsure by about that much, and those from the blank were mostly more negative than the measured ones. This layer's mean shift is negative from the blank and positive from the stack with no layer, so the calculation doesn't show which way it moves a threshold.", "threshold_shift_of_all_cells_V": {"mean": -0.126, "standard_error": 0.066, "cells": 125, "mean_from_the_stack_with_no_layer": 0.135}, "r2SCAN": {"vacuum_step_hafnia_less_silica_eV": -1.836, "slab_gap_eV": 2.611, "highest_filled_state_shares": {"Si": 0.0, "O": 0.71, "Hf": 0.01, "Pa": 0.27, "Ge": 0.0}, "lowest_empty_state_shares": {"Si": 0.0, "O": 0.12, "Hf": 0.01, "Pa": 0.86, "Ge": 0.0}, "threshold_shift_V": 0.443, "largest_force_left_eV_per_angstrom": 0.248, "dopants": {"Ge": {"effective_coordination_number": 4.11, "oxygen_bond_angstrom": 1.779, "share_of_its_oxygens_on_Si": 0.25, "share_of_its_oxygens_on_Hf": 0.71}, "Pa": {"effective_coordination_number": 4.1, "oxygen_bond_angstrom": 2.085, "share_of_its_oxygens_on_Si": 0.1, "share_of_its_oxygens_on_Hf": 0.7}}, "Si_O_Si_bridges": 43, "oxygens_on_one_Si": 10, "O_O_bonds": 0}, "structure_from_the_learned_potentials": {"cell_angstrom": [10.5, 10.5, 29.0], "elements": "Si O O O O O O O O O Si Si O Si O O O O O Si O O Si Si Si O O Si O O O O O Si Si Si Si O O O Si O Si O O Si O Si O O O O O O O Si Si O O Si O Si Si O O Si O O O O O Si Hf Hf O Hf Hf O O O Hf O Hf O O O O O O O O O O O Hf Hf O O O O O O O O O O O Hf O O O Hf O Hf Hf O Hf O O Hf O Hf Hf O O Hf O O Hf O O Hf Hf O Hf O O O Hf O Hf O O Hf O O O O O O Pa O Ge O O O O O Ge Ge O Ge Ge O Ge Pa O O O", "tags": "0100100000001111101000011001101000111101010101101010101100100110000111101112121222122222222111221122211212211212121112121222111221112121111212211111111111111111111111111", "positions_angstrom": [[1.001, 0.464, 6.102], [0.413, 8.858, 9.773], [0.733, 9.462, 5.475], [10.414, 1.648, 5.76], [2.805, 8.591, 12.459], [9.079, 9.995, 8.439], [3.467, 5.588, 7.314], [7.79, 6.24, 5.114], [2.524, 7.428, 5.488], [0.857, 7.606, 7.426], [3.625, 1.691, 6.565], [9.263, 5.832, 5.696], [8.794, 0.569, 11.756], [4.221, 8.456, 13.206], [4.397, 1.453, 10.09], [7.999, 2.768, 12.866], [6.699, 6.318, 11.578], [1.061, 4.887, 7.663], [0.087, 1.798, 20.015], [0.24, 6.236, 8.056], [2.949, 3.075, 7.052], [9.174, 3.035, 7.793], [0.988, 7.881, 5.824], [8.059, 5.837, 10.827], [3.309, 4.408, 11.134], [4.939, 6.402, 5.165], [7.831, 2.153, 5.736], [10.407, 0.733, 11.702], [8.816, 7.218, 10.408], [4.55, 7.909, 7.246], [3.799, 1.358, 12.83], [6.599, 3.22, 7.793], [0.977, 0.293, 7.707], [2.572, 4.368, 7.926], [7.749, 1.805, 11.601], [0.1, 10.238, 8.967], [10.402, 7.514, 10.513], [7.181, 9.167, 10.293], [10.41, 6.859, 5.104], [5.344, 8.672, 12.051], [3.802, 6.824, 6.281], [7.896, 2.402, 10.082], [9.294, 2.764, 6.17], [7.916, 4.858, 9.522], [5.089, 1.95, 5.898], [5.688, 8.546, 10.491], [2.865, 4.249, 9.561], [7.906, 3.385, 8.77], [2.091, 4.188, 12.224], [3.947, 0.714, 7.799], [4.571, 3.451, 11.543], [9.305, 6.053, 7.32], [0.305, 0.834, 10.129], [6.349, 5.993, 7.276], [0.474, 6.275, 9.642], [4.744, 1.835, 11.61], [7.565, 9.588, 8.769], [6.233, 4.165, 5.339], [0.445, 7.499, 12.021], [6.339, 5.727, 5.669], [6.504, 0.295, 8.544], [4.918, 0.372, 9.012], [1.25, 8.611, 12.89], [2.498, 0.951, 5.654], [7.126, 8.416, 7.75], [6.422, 2.822, 6.206], [9.533, 4.225, 5.444], [8.947, 5.172, 12.01], [5.626, 7.194, 9.558], [3.996, 5.824, 11.54], [4.593, 9.453, 9.696], [5.906, 7.376, 7.981], [1.784, 2.956, 19.726], [0.109, 0.218, 18.697], [7.354, 3.28, 15.614], [8.822, 7.077, 23.468], [5.127, 8.001, 19.782], [1.818, 8.331, 21.883], [3.431, 7.003, 19.62], [1.822, 0.357, 22.078], [3.571, 9.743, 22.367], [5.321, 8.331, 21.885], [8.847, 2.979, 19.738], [0.074, 5.927, 23.891], [3.571, 3.12, 23.838], [8.821, 5.605, 22.081], [0.071, 8.367, 23.84], [5.32, 3.081, 21.882], [7.067, 3.119, 23.837], [7.071, 8.37, 23.843], [3.572, 0.68, 23.892], [5.09, 9.253, 18.098], [0.698, 0.985, 16.866], [8.78, 6.819, 17.73], [3.572, 4.492, 22.367], [0.071, 9.742, 22.369], [6.07, 5.664, 16.568], [1.907, 2.371, 14.689], [0.072, 3.119, 23.836], [7.07, 0.68, 23.896], [1.822, 3.082, 21.882], [6.994, 9.432, 20.256], [3.607, 3.8, 20.127], [3.572, 5.93, 23.894], [8.633, 6.079, 15.172], [8.82, 8.332, 21.885], [5.323, 0.356, 22.077], [8.308, 4.525, 13.72], [7.145, 4.251, 20.252], [5.32, 5.606, 22.078], [3.882, 0.461, 16.688], [7.071, 9.742, 22.371], [7.254, 1.782, 20.105], [1.823, 7.077, 23.465], [7.218, 0.329, 18.786], [0.105, 4.334, 20.187], [5.512, 9.641, 16.061], [8.82, 0.355, 22.082], [10.364, 3.974, 14.354], [5.322, 1.827, 23.465], [6.803, 7.0, 19.534], [8.821, 1.828, 23.467], [5.321, 7.077, 23.467], [7.07, 5.93, 23.891], [5.161, 1.103, 19.175], [3.805, 1.517, 14.808], [8.86, 9.469, 18.502], [0.072, 0.68, 23.892], [1.822, 1.829, 23.465], [3.475, 9.559, 20.052], [0.261, 9.54, 20.333], [1.747, 8.118, 19.76], [7.07, 4.493, 22.367], [9.287, 9.28, 15.59], [0.072, 4.493, 22.366], [6.296, 4.84, 13.727], [0.919, 6.34, 16.923], [10.474, 6.986, 19.694], [8.534, 7.927, 19.736], [1.824, 5.607, 22.075], [10.416, 5.408, 18.378], [3.567, 8.37, 23.837], [8.82, 3.081, 21.883], [5.536, 3.085, 19.764], [0.621, 10.062, 12.543], [4.668, 7.006, 13.804], [1.187, 3.722, 17.884], [4.246, 9.467, 14.485], [6.24, 1.278, 11.812], [9.067, 4.029, 17.931], [10.37, 2.677, 16.323], [5.917, 0.842, 14.652], [7.52, 6.623, 16.405], [1.262, 9.016, 18.006], [6.909, 0.495, 16.795], [2.321, 1.145, 18.95], [8.922, 1.479, 18.214], [1.182, 8.213, 14.438], [7.375, 1.503, 15.364], [3.797, 0.206, 18.545], [5.653, 3.372, 17.849], [5.81, 3.977, 16.247], [1.142, 3.229, 13.324], [0.306, 2.16, 12.292], [5.383, 5.86, 12.659], [10.478, 8.026, 16.194], [4.518, 3.257, 15.332], [9.086, 1.437, 15.153], [6.758, 8.155, 16.106]]}, "structure_after_r2SCAN": {"cell_angstrom": [10.5, 10.5, 29.0], "elements": "Si O O O O O O O O O Si Si O Si O O O O O Si O O Si Si Si O O Si O O O O O Si Si Si Si O O O Si O Si O O Si O Si O O O O O O O Si Si O O Si O Si Si O O Si O O O O O Si Hf Hf O Hf Hf O O O Hf O Hf O O O O O O O O O O O Hf Hf O O O O O O O O O O O Hf O O O Hf O Hf Hf O Hf O O Hf O Hf Hf O O Hf O O Hf O O Hf Hf O Hf O O O Hf O Hf O O Hf O O O O O O Pa O Ge O O O O O Ge Ge O Ge Ge O Ge Pa O O O", "tags": "0100100000001111101000011001101000111101010101101010101100100110000111101112121222122222222111221122211212211212121112121222111221112121111212211111111111111111111111111", "positions_angstrom": [[1.001, 0.464, 6.102], [0.4, 8.857, 9.764], [0.733, 9.462, 5.475], [10.414, 1.648, 5.76], [2.936, 8.618, 12.288], [9.079, 9.995, 8.439], [3.467, 5.588, 7.314], [7.79, 6.24, 5.114], [2.524, 7.428, 5.488], [0.857, 7.606, 7.426], [3.625, 1.691, 6.565], [9.263, 5.832, 5.696], [8.859, 0.538, 11.726], [4.287, 8.454, 13.156], [4.389, 1.496, 10.026], [7.908, 2.559, 13.006], [6.786, 6.2, 11.639], [1.061, 4.887, 7.663], [0.431, 1.889, 19.8], [0.24, 6.236, 8.056], [2.949, 3.075, 7.052], [9.174, 3.035, 7.793], [0.988, 7.881, 5.824], [8.1, 5.767, 10.793], [3.42, 4.409, 11.086], [4.939, 6.402, 5.165], [7.831, 2.153, 5.736], [10.471, 0.747, 11.653], [8.841, 7.182, 10.479], [4.55, 7.909, 7.246], [3.816, 1.344, 12.722], [6.599, 3.22, 7.793], [0.977, 0.293, 7.707], [2.572, 4.368, 7.926], [7.767, 1.728, 11.581], [0.101, 10.232, 8.95], [10.422, 7.512, 10.519], [7.226, 9.164, 10.291], [10.41, 6.859, 5.104], [5.477, 8.604, 12.062], [3.802, 6.824, 6.281], [7.939, 2.452, 10.131], [9.294, 2.764, 6.17], [7.893, 4.88, 9.446], [5.089, 1.95, 5.898], [5.732, 8.554, 10.489], [2.934, 4.252, 9.538], [7.906, 3.385, 8.77], [2.184, 4.179, 12.142], [3.947, 0.714, 7.799], [4.686, 3.451, 11.508], [9.305, 6.053, 7.32], [0.337, 0.847, 10.083], [6.349, 5.993, 7.276], [0.481, 6.275, 9.642], [4.783, 1.827, 11.536], [7.565, 9.588, 8.769], [6.233, 4.165, 5.339], [0.517, 7.545, 12.008], [6.339, 5.727, 5.669], [6.504, 0.295, 8.544], [4.92, 0.375, 9.0], [1.398, 8.666, 12.785], [2.498, 0.951, 5.654], [7.126, 8.416, 7.75], [6.422, 2.822, 6.206], [9.533, 4.225, 5.444], [9.006, 4.931, 11.846], [5.667, 7.197, 9.572], [4.089, 5.815, 11.53], [4.624, 9.477, 9.742], [5.906, 7.376, 7.981], [2.125, 3.07, 19.448], [0.528, 0.316, 18.528], [7.594, 3.318, 15.452], [9.192, 7.127, 23.187], [5.567, 8.06, 19.508], [2.188, 8.381, 21.603], [3.857, 7.069, 19.362], [2.191, 0.407, 21.798], [3.941, 9.794, 22.086], [5.69, 8.382, 21.605], [9.178, 3.061, 19.46], [0.444, 5.977, 23.611], [3.941, 3.17, 23.558], [9.191, 5.655, 21.801], [0.441, 8.417, 23.56], [5.689, 3.131, 21.601], [7.437, 3.169, 23.557], [7.44, 8.42, 23.562], [3.942, 0.73, 23.611], [5.572, 9.355, 17.887], [0.961, 0.872, 16.595], [9.102, 6.906, 17.407], [3.941, 4.542, 22.086], [0.441, 9.792, 22.089], [6.356, 5.729, 16.455], [2.004, 2.387, 14.562], [0.442, 3.169, 23.556], [7.44, 0.73, 23.616], [2.191, 3.132, 21.602], [7.413, 9.52, 19.961], [3.944, 3.887, 19.874], [3.942, 5.98, 23.614], [8.739, 6.087, 14.862], [9.19, 8.382, 21.605], [5.693, 0.406, 21.797], [8.433, 4.525, 13.647], [7.509, 4.302, 19.965], [5.69, 5.656, 21.798], [4.122, 0.456, 16.543], [7.44, 9.792, 22.091], [7.606, 1.843, 19.739], [2.192, 7.127, 23.185], [7.554, 0.381, 18.42], [0.462, 4.427, 19.9], [5.792, 9.724, 15.827], [9.19, 0.405, 21.802], [10.442, 3.966, 14.232], [5.692, 1.877, 23.185], [7.243, 7.076, 19.308], [9.191, 1.878, 23.186], [5.69, 7.127, 23.187], [7.439, 5.981, 23.611], [5.489, 1.179, 18.936], [3.925, 1.518, 14.694], [9.28, 9.545, 18.155], [0.442, 0.73, 23.612], [2.192, 1.879, 23.185], [3.851, 9.616, 19.809], [0.556, 9.527, 20.072], [2.151, 8.116, 19.504], [7.439, 4.543, 22.086], [9.492, 9.162, 15.227], [0.442, 4.543, 22.086], [6.334, 4.809, 13.799], [1.256, 6.509, 16.722], [10.856, 7.042, 19.375], [8.967, 8.039, 19.457], [2.194, 5.657, 21.795], [10.758, 5.47, 18.043], [3.937, 8.421, 23.557], [9.19, 3.131, 21.603], [5.869, 3.157, 19.456], [0.757, 10.124, 12.484], [4.675, 6.998, 13.796], [1.469, 3.73, 17.591], [4.347, 9.515, 14.382], [6.258, 1.19, 11.679], [9.391, 4.085, 17.618], [10.528, 2.585, 16.157], [6.023, 0.886, 14.402], [7.771, 6.714, 16.162], [1.772, 9.157, 17.851], [7.214, 0.6, 16.44], [2.642, 1.229, 18.755], [9.325, 1.554, 17.931], [1.488, 8.326, 14.346], [7.569, 1.614, 14.842], [4.115, 0.269, 18.358], [5.856, 3.456, 17.561], [6.009, 4.087, 15.942], [1.227, 3.23, 13.214], [0.305, 2.206, 12.209], [5.433, 5.842, 12.698], [10.822, 8.295, 16.112], [4.663, 3.247, 15.175], [9.305, 1.42, 14.938], [6.981, 8.209, 15.796]]}, "run_times": ["melt and quench of 2 cells with the learned potential PET-MAD, 64 runs (169 atoms): 3,075 to 6,263 s each on 4 vCPUs (AMD EPYC, Intel Xeon).", "r²SCAN relaxation, 128 runs (169 atoms): 196 to 2,552 s each on 16 vCPUs (AMD EPYC, Intel Xeon).", "HSE06 single point, 4 runs (169 atoms): 433 to 587 s each on 16 vCPUs (AMD EPYC)."]}